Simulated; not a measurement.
{"material": "amorphous B₀.₆Sc₀.₄O₁.₅ on monolayer WSe₂", "family": "amorphous insulators on monolayer channels", "design": {"channel": "WSe2", "host": "B", "guest": "Sc", "share": 0.4, "nitrogen": 0}, "what": "one periodic stack of amorphous B₀.₆Sc₀.₄O₁.₅ and monolayer WSe₂, with two interfaces", "formula": "Sc23W12B35H8O91Se24", "method": "A stack is periodic, with one perfect trigonal prismatic sheet of 12 formula units between the two faces of a film of the insulator. The film was melted and quenched alone by the learned potential PET-MAD, with every mass set to 25 u, and four hydrogens on each face, which extra anions balance (two H₂O in an oxide). Restraints kept it within 21 Å, the anions apart, and each hydrogen on an anion near its face. That potential, with D3's dispersion, laid the sheet on the film and set the stack's height. Then r²SCAN+rVV10 relaxed its atoms for up to about eight steps at Γ, and r²SCAN at one other k-point lined up the sheet and the film's middle by the potentials at their atoms. The insulator's edges are medians over 6 cells of the glass alone, which PET-MAD quenched and r²SCAN relaxed. They are from PBE0 with 1/ε∞ of exact exchange, in one snapshot of PET-MAD's zero-point and 300 K vibrations. The sheet is cut from the 2H crystal, as r²SCAN+rVV10 relaxes that. Its edges are the free sheet's in HSE06, each moved as spin–orbit coupling moves r²SCAN's. The code is our DFT code, but for the crystal, the spin–orbit shifts and the glass's ε∞, which are VASP's.", "check_against_measurements": {"summary": "This method failed its check, against 20 barriers for holes by photoemission on MoS₂ and WS₂ of one or more layers. A change of insulator was 1.31 eV off (root mean square), where 0.5 was allowed and predicting no change gives 1.28. The values were 1.0 eV off, and the worst, one each of TiO₂ and ZnO, 2.5 eV. Three changes of channel on silica were 0.95 eV off, against 0.57. Six conduction edges by internal photoemission were from 0.4 eV too low to 1.4 eV too high. These figures are from before hydrogen was tethered to the anions in the melt. The channel's gap, which the barrier for electrons subtracts, is unchecked, as are the density, the permittivity and the bonds.", "properties": {}}, "caveats": ["The barriers rest on the dipoles of the film's faces, which the potential and the assumed amount of hydrogen set, and the standard errors leave that out. The potential feels no long-range field, and nothing keeps a film unpolarised. So a stack's barriers are for the film's middle, between faces whose own can differ by 2 eV. An insulator that is grown on a sheet may meet it quite differently, and its screening of the sheet's gap isn't included.", "A stack has a gap if r²SCAN gives it over 0.3 eV at its one k-point. The others are averaged in, and the mean is unsound if they are the majority.", "By our own rule, a cell is partly crystallised if its cations' strongest Bragg peak is over half a perfect crystal's. Glassy ones have 0.15 to 0.4 of it, and some lie between.", "The hybrid's gaps of these glasses can miss those of real films by about 2 eV either way. Silica's is 9.9 eV against a measured 8.9 (Afanas'ev and Stesmans, 2000).", "The quick quench leaves defects in some films, such as molecules of water, or silicon with under four anions."], "this_stack": {"electron_barrier_ev": 1.909, "hole_barrier_ev": 4.086, "r2scan_gap_at_one_k_point_ev": 2.284}, "mean_of_all_stacks": {"electron_barrier_ev": 2.166, "hole_barrier_ev": 3.831, "percent_with_a_gap": 100.0}, "partly_crystallised": false, "strongest_bragg_peak_of_the_cations": 0.144, "closest_pair_across_without_hydrogen": {"atoms": "Se–O", "angstrom": 2.99}, "hydrogens_on_no_anion": 0, "quench_ps": 15.3, "structure_from_learned_potential": {"lattice_angstrom": [[11.424, 0.0, 0.0], [-5.712, 9.894, 0.0], [0.0, 0.0, 26.005]], "sites_fractional": [["W", 0.1743, 0.6731, 0.06], ["Se", 0.8409, 0.3389, 0.9957], ["Se", 0.8415, 0.3401, 0.1239], ["W", 0.3411, 0.0062, 0.06], ["Se", 0.0087, 0.6733, 0.9956], ["Se", 0.0077, 0.6735, 0.1238], ["W", 0.1735, 0.1722, 0.059], ["Se", 0.8415, 0.84, 0.996], ["Se", 0.8411, 0.8395, 0.1238], ["W", 0.3403, 0.5063, 0.0596], ["Se", 0.0068, 0.173, 0.9954], ["Se", 0.0082, 0.1731, 0.1235], ["W", 0.5077, 0.8403, 0.0605], ["Se", 0.1741, 0.5066, 0.9956], ["Se", 0.1742, 0.5062, 0.1238], ["W", 0.5079, 0.3393, 0.0597], ["Se", 0.1753, 0.0063, 0.9954], ["Se", 0.1743, 0.0069, 0.1235], ["W", 0.6749, 0.6734, 0.0597], ["Se", 0.3414, 0.3402, 0.9956], ["Se", 0.3397, 0.3382, 0.1226], ["W", 0.841, 0.0064, 0.0598], ["Se", 0.5076, 0.6747, 0.9966], ["Se", 0.5073, 0.6719, 0.1236], ["W", 0.675, 0.1728, 0.0602], ["Se", 0.3418, 0.8398, 0.9961], ["Se", 0.3404, 0.8398, 0.1243], ["W", 0.8425, 0.5064, 0.0595], ["Se", 0.5088, 0.172, 0.9963], ["Se", 0.5077, 0.1735, 0.124], ["W", 0.0083, 0.84, 0.0597], ["Se", 0.6755, 0.5061, 0.9961], ["Se", 0.6758, 0.5065, 0.1228], ["W", 0.0075, 0.3398, 0.0597], ["Se", 0.674, 0.0062, 0.9962], ["Se", 0.6748, 0.0064, 0.1243], ["O", 0.3845, 0.5751, 0.5878], ["Sc", 0.9392, 0.1589, 0.6413], ["O", 0.9385, 0.3243, 0.3652], ["B", 0.7955, 0.8246, 0.3494], ["O", 0.2669, 0.3032, 0.4269], ["O", 0.1801, 0.0238, 0.53], ["O", 0.563, 0.6708, 0.4887], ["O", 0.5077, 0.4665, 0.2152], ["O", 0.4461, 0.3285, 0.3612], ["O", 0.9237, 0.1247, 0.7864], ["B", 0.9866, 0.4556, 0.6676], ["B", 0.5327, 0.5429, 0.4699], ["O", 0.4217, 0.404, 0.6215], ["Sc", 0.1559, 0.8377, 0.5025], ["B", 0.6689, 0.1092, 0.6106], ["O", 0.2104, 0.8833, 0.5845], ["Sc", 0.8553, 0.4409, 0.5565], ["Sc", 0.4303, 0.4107, 0.8395], ["B", 0.946, 0.0568, 0.7442], ["O", 0.8825, 0.8994, 0.3891], ["O", 0.0305, 0.2061, 0.4056], ["B", 0.6401, 0.6661, 0.8831], ["O", 0.9546, 0.3253, 0.6787], ["O", 0.8085, 0.4496, 0.4865], ["Sc", 0.6552, 0.4956, 0.3599], ["O", 0.1293, 0.0308, 0.6195], ["B", 0.8874, 0.7008, 0.5204], ["O", 0.0236, 0.1288, 0.705], ["B", 0.3755, 0.8107, 0.2935], ["O", 0.6576, 0.3588, 0.5888], ["B", 0.6927, 0.5233, 0.6816], ["O", 0.9528, 0.6626, 0.5562], ["O", 0.7212, 0.5874, 0.7311], ["Sc", 0.4847, 0.0788, 0.7056], ["O", 0.3566, 0.6025, 0.4033], ["O", 0.6326, 0.4451, 0.8067], ["B", 0.7756, 0.1888, 0.8597], ["B", 0.2674, 0.9827, 0.3911], ["O", 0.984, 0.1913, 0.5635], ["O", 0.6925, 0.2356, 0.8718], ["Sc", 0.168, 0.3715, 0.5595], ["O", 0.6331, 0.8103, 0.6848], ["Sc", 0.8548, 0.0272, 0.4452], ["O", 0.158, 0.3207, 0.6345], ["O", 0.2634, 0.4225, 0.8447], ["O", 0.2478, 0.2546, 0.536], ["O", 0.4541, 0.2741, 0.8844], ["B", 0.3356, 0.233, 0.7449], ["B", 0.1491, 0.5507, 0.5072], ["B", 0.1366, 0.2143, 0.4335], ["O", 0.5409, 0.5769, 0.7805], ["O", 0.9753, 1.0, 0.8681], ["O", 0.4098, 0.8244, 0.4052], ["B", 0.008, 0.9254, 0.6363], ["Sc", 0.3484, 0.4407, 0.3658], ["O", 0.4037, 0.2494, 0.2637], ["O", 0.2865, 0.5584, 0.7693], ["O", 0.6209, 0.139, 0.3563], ["O", 0.0413, 0.4577, 0.5355], ["O", 0.2343, 0.6613, 0.6027], ["O", 0.7455, 0.0584, 0.8644], ["Sc", 0.2654, 0.2201, 0.6528], ["O", 0.8684, 0.9201, 0.7506], ["B", 0.0455, 0.3067, 0.3684], ["O", 0.089, 0.3596, 0.7811], ["Sc", 0.7976, 0.7824, 0.6834], ["B", 0.3489, 0.6772, 0.5857], ["O", 0.0549, 0.7561, 0.3299], ["O", 0.5545, 0.0293, 0.5784], ["O", 0.5361, 0.5247, 0.4183], ["O", 0.6227, 0.7036, 0.2409], ["B", 0.6368, 0.0883, 0.4034], ["O", 0.1835, 0.6771, 0.4887], ["O", 0.8431, 0.5553, 0.4027], ["O", 0.3785, 0.7089, 0.323], ["O", 0.472, 0.1839, 0.5002], ["O", 0.782, 0.1657, 0.273], ["O", 0.5411, 0.5548, 0.8961], ["O", 0.7401, 0.7772, 0.8705], ["Sc", 0.3868, 0.7145, 0.4703], ["O", 0.7141, 0.6073, 0.6434], ["B", 0.8659, 0.1766, 0.5425], ["O", 0.635, 0.1895, 0.648], ["O", 0.4901, 0.9205, 0.2798], ["Sc", 0.4688, 0.1901, 0.3281], ["B", 0.6096, 0.9137, 0.6721], ["O", 0.5494, 0.1151, 0.772], ["B", 0.4929, 0.0843, 0.4834], ["O", 0.3853, 0.5541, 0.6781], ["Sc", 0.0835, 0.7, 0.6245], ["O", 0.1618, 0.3698, 0.3415], ["B", 0.771, 0.4536, 0.4384], ["B", 0.3812, 0.7156, 0.3758], ["B", 0.5469, 0.5732, 0.2497], ["O", 0.9692, 0.5145, 0.2887], ["O", 0.962, 0.7683, 0.4781], ["O", 0.2508, 0.52, 0.5005], ["O", 0.923, 0.494, 0.6318], ["O", 0.4895, 0.4966, 0.2956], ["B", 0.4693, 0.9253, 0.55], ["O", 0.9967, 0.8103, 0.6576], ["B", 0.4567, 0.3782, 0.2573], ["O", 0.6613, 0.3661, 0.3096], ["O", 0.7085, 0.0221, 0.3975], ["B", 0.6336, 0.5349, 0.7734], ["O", 0.4394, 0.7906, 0.5547], ["O", 0.832, 0.1498, 0.4941], ["Sc", 0.6634, 0.9965, 0.3168], ["O", 0.7574, 0.6774, 0.5259], ["O", 0.353, 0.1353, 0.5998], ["B", 0.2281, 0.0163, 0.5856], ["O", 0.4158, 0.948, 0.5046], ["O", 0.7074, 0.0261, 0.6431], ["O", 0.1695, 0.892, 0.4228], ["Sc", 0.5642, 0.2454, 0.8244], ["B", 0.972, 0.257, 0.8028], ["O", 0.0884, 0.1142, 0.4714], ["Sc", 0.4736, 0.6865, 0.7395], ["O", 0.4939, 0.9071, 0.6891], ["O", 0.7913, 0.2048, 0.5811], ["O", 0.6469, 0.361, 0.4188], ["Sc", 0.4686, 0.3081, 0.5602], ["Sc", 0.1752, 0.4218, 0.7042], ["B", 0.1713, 0.1323, 0.514], ["B", 0.702, 0.7501, 0.5042], ["O", 0.7786, 0.6975, 0.3441], ["B", 0.6526, 0.3172, 0.638], ["O", 0.5879, 0.1002, 0.449], ["Sc", 0.8066, 0.3251, 0.3187], ["B", 0.4031, 0.5128, 0.631], ["O", 0.65, 0.3863, 0.681], ["O", 0.1016, 0.5584, 0.6886], ["O", 0.9051, 0.2841, 0.8386], ["O", 0.5001, 0.4359, 0.5008], ["Sc", 0.7749, 0.9363, 0.823], ["O", 0.7665, 0.8807, 0.4953], ["B", 0.1842, 0.8315, 0.3159], ["O", 0.8973, 0.9413, 0.6346], ["O", 0.5815, 0.8475, 0.791], ["O", 0.2467, 0.7872, 0.2821], ["O", 0.3715, 0.1044, 0.4044], ["O", 0.2839, 0.3084, 0.7243], ["O", 0.3795, 0.2448, 0.7936], ["Sc", 0.9567, 0.7609, 0.3958], ["O", 0.2692, 0.9609, 0.3375], ["Sc", 0.452, 0.2947, 0.4385], ["B", 0.2179, 0.4536, 0.8029], ["O", 0.3454, 0.1451, 0.7095], ["O", 0.7333, 0.8703, 0.3169], ["H", 0.9902, 0.6063, 0.3018], ["H", 0.8403, 0.1711, 0.2453], ["H", 0.0546, 0.5172, 0.2933], ["H", 0.6616, 0.7639, 0.2718], ["H", 0.5573, 0.9178, 0.7913], ["H", 0.0398, 0.0933, 0.8751], ["H", 0.9584, 0.953, 0.9006], ["H", 0.5029, 0.3026, 0.9163]]}, "structure_after_r2scan": {"lattice_angstrom": [[11.424, 0.0, 0.0], [-5.712, 9.894, 0.0], [0.0, 0.0, 26.005]], "sites_fractional": [["W", 0.1686, 0.6578, 0.0616], ["Se", 0.835, 0.3238, 0.997], ["Se", 0.8358, 0.3247, 0.1259], ["W", 0.3348, 0.991, 0.0616], ["Se", 0.0023, 0.6577, 0.9971], ["Se", 0.0018, 0.6578, 0.1257], ["W", 0.168, 0.157, 0.0608], ["Se", 0.835, 0.8244, 0.9972], ["Se", 0.8348, 0.8239, 0.1256], ["W", 0.3343, 0.4907, 0.0613], ["Se", 0.0007, 0.1575, 0.9969], ["Se", 0.0019, 0.1576, 0.1253], ["W", 0.5017, 0.8256, 0.0619], ["Se", 0.1682, 0.4914, 0.997], ["Se", 0.1684, 0.4909, 0.1258], ["W", 0.5017, 0.3241, 0.0614], ["Se", 0.1687, 0.9905, 0.9968], ["Se", 0.168, 0.9913, 0.1256], ["W", 0.6681, 0.6573, 0.0614], ["Se", 0.335, 0.3248, 0.9968], ["Se", 0.3332, 0.3224, 0.1248], ["W", 0.8343, 0.9907, 0.0614], ["Se", 0.5011, 0.6594, 0.9979], ["Se", 0.501, 0.6577, 0.1252], ["W", 0.6691, 0.1578, 0.0618], ["Se", 0.3353, 0.8247, 0.9974], ["Se", 0.3346, 0.8247, 0.1261], ["W", 0.836, 0.4908, 0.0613], ["Se", 0.5025, 0.1567, 0.9976], ["Se", 0.5018, 0.158, 0.126], ["W", 0.0019, 0.8244, 0.0613], ["Se", 0.6694, 0.4907, 0.9973], ["Se", 0.6698, 0.4907, 0.1251], ["W", 0.0018, 0.3248, 0.0613], ["Se", 0.6678, 0.991, 0.9973], ["Se", 0.669, 0.9914, 0.1263], ["O", 0.3813, 0.572, 0.5851], ["Sc", 0.9375, 0.1577, 0.6396], ["O", 0.9412, 0.3353, 0.3731], ["B", 0.7926, 0.8317, 0.3511], ["O", 0.2677, 0.3031, 0.4272], ["O", 0.181, 0.0222, 0.5302], ["O", 0.5633, 0.6721, 0.4869], ["O", 0.4984, 0.4783, 0.2156], ["O", 0.4435, 0.3235, 0.36], ["O", 0.9133, 0.1252, 0.7822], ["B", 0.9865, 0.4548, 0.6657], ["B", 0.5298, 0.5417, 0.4694], ["O", 0.4201, 0.4036, 0.6207], ["Sc", 0.156, 0.8365, 0.5014], ["B", 0.6681, 0.1064, 0.6092], ["O", 0.211, 0.8818, 0.5848], ["Sc", 0.8571, 0.4416, 0.5537], ["Sc", 0.4364, 0.4137, 0.8411], ["B", 0.9431, 0.0587, 0.7418], ["O", 0.8848, 0.906, 0.3899], ["O", 0.0316, 0.2082, 0.4069], ["B", 0.6558, 0.6661, 0.8792], ["O", 0.9545, 0.325, 0.6776], ["O", 0.8158, 0.4615, 0.4842], ["Sc", 0.6505, 0.4953, 0.3581], ["O", 0.129, 0.0292, 0.6192], ["B", 0.8864, 0.6996, 0.5192], ["O", 0.0253, 0.132, 0.7035], ["B", 0.3934, 0.8739, 0.2975], ["O", 0.6594, 0.3582, 0.5863], ["B", 0.6911, 0.5225, 0.6793], ["O", 0.9533, 0.663, 0.5551], ["O", 0.7189, 0.5866, 0.7286], ["Sc", 0.4861, 0.0821, 0.7044], ["O", 0.3802, 0.6297, 0.3898], ["O", 0.642, 0.4509, 0.8061], ["B", 0.7837, 0.1864, 0.8609], ["B", 0.2641, 0.9898, 0.3922], ["O", 0.9863, 0.1927, 0.5625], ["O", 0.7028, 0.2385, 0.8682], ["Sc", 0.1702, 0.3733, 0.5579], ["O", 0.6312, 0.8085, 0.6834], ["Sc", 0.858, 0.0283, 0.446], ["O", 0.1583, 0.3214, 0.6331], ["O", 0.2707, 0.4273, 0.8436], ["O", 0.248, 0.2534, 0.5364], ["O", 0.4638, 0.2765, 0.8835], ["B", 0.3404, 0.239, 0.744], ["B", 0.1483, 0.5473, 0.5026], ["B", 0.1374, 0.2142, 0.4339], ["O", 0.5401, 0.574, 0.7792], ["O", 0.9791, 0.0162, 0.8651], ["O", 0.4093, 0.8389, 0.4085], ["B", 0.0069, 0.9241, 0.6353], ["Sc", 0.3503, 0.4416, 0.366], ["O", 0.4114, 0.2589, 0.2619], ["O", 0.2849, 0.5567, 0.7673], ["O", 0.6357, 0.1565, 0.3636], ["O", 0.0423, 0.4556, 0.5319], ["O", 0.229, 0.6549, 0.5986], ["O", 0.747, 0.0541, 0.8655], ["Sc", 0.2638, 0.2186, 0.6524], ["O", 0.8689, 0.9218, 0.7482], ["B", 0.0463, 0.3149, 0.3729], ["O", 0.0914, 0.356, 0.7813], ["Sc", 0.796, 0.7813, 0.6819], ["B", 0.3458, 0.6743, 0.5826], ["O", 0.0481, 0.7611, 0.3281], ["O", 0.5544, 0.0251, 0.5768], ["O", 0.5275, 0.5211, 0.4178], ["O", 0.612, 0.7135, 0.2446], ["B", 0.6453, 0.0986, 0.4093], ["O", 0.1832, 0.675, 0.4855], ["O", 0.8473, 0.555, 0.3979], ["O", 0.4493, 0.7993, 0.3214], ["O", 0.468, 0.186, 0.5009], ["O", 0.7883, 0.1696, 0.2811], ["O", 0.555, 0.5603, 0.8952], ["O", 0.7556, 0.7717, 0.862], ["Sc", 0.3849, 0.7123, 0.4666], ["O", 0.7127, 0.6068, 0.641], ["B", 0.8686, 0.1784, 0.5413], ["O", 0.635, 0.1885, 0.6457], ["O", 0.4829, 0.0036, 0.2878], ["Sc", 0.4734, 0.1872, 0.3237], ["B", 0.6086, 0.9129, 0.6715], ["O", 0.5564, 0.1219, 0.7695], ["B", 0.4899, 0.0865, 0.4848], ["O", 0.3834, 0.5555, 0.6759], ["Sc", 0.082, 0.6983, 0.6233], ["O", 0.1623, 0.3808, 0.3457], ["B", 0.775, 0.4608, 0.4361], ["B", 0.4095, 0.7536, 0.3725], ["B", 0.5405, 0.582, 0.2514], ["O", 0.9771, 0.5159, 0.2903], ["O", 0.9607, 0.7665, 0.4768], ["O", 0.2494, 0.5157, 0.4939], ["O", 0.9229, 0.4909, 0.629], ["O", 0.4918, 0.5013, 0.2972], ["B", 0.4652, 0.9235, 0.5483], ["O", 0.9937, 0.8079, 0.6562], ["B", 0.4572, 0.3865, 0.2563], ["O", 0.663, 0.3672, 0.3095], ["O", 0.7075, 0.0228, 0.4012], ["B", 0.6354, 0.5351, 0.7722], ["O", 0.4345, 0.7877, 0.5513], ["O", 0.8397, 0.158, 0.4924], ["Sc", 0.6539, 0.0011, 0.3223], ["O", 0.7568, 0.6772, 0.5248], ["O", 0.3537, 0.1346, 0.6], ["B", 0.2288, 0.015, 0.5856], ["O", 0.4085, 0.9498, 0.5048], ["O", 0.7069, 0.0247, 0.6423], ["O", 0.1671, 0.8958, 0.4234], ["Sc", 0.5726, 0.2503, 0.8235], ["B", 0.9756, 0.2542, 0.8038], ["O", 0.0903, 0.113, 0.4715], ["Sc", 0.4728, 0.6837, 0.7388], ["O", 0.4941, 0.9085, 0.6884], ["O", 0.7916, 0.2016, 0.58], ["O", 0.6476, 0.3695, 0.4192], ["Sc", 0.4675, 0.309, 0.56], ["Sc", 0.1733, 0.4195, 0.7036], ["B", 0.1727, 0.131, 0.5142], ["B", 0.7013, 0.7507, 0.5039], ["O", 0.7703, 0.702, 0.3475], ["B", 0.654, 0.3166, 0.6356], ["O", 0.595, 0.1062, 0.4552], ["Sc", 0.8116, 0.3323, 0.3239], ["B", 0.4007, 0.512, 0.6293], ["O", 0.6501, 0.3856, 0.6785], ["O", 0.1005, 0.5589, 0.6868], ["O", 0.9202, 0.2786, 0.8447], ["O", 0.4991, 0.4368, 0.5007], ["Sc", 0.7765, 0.936, 0.8215], ["O", 0.7655, 0.8826, 0.4968], ["B", 0.178, 0.8451, 0.3176], ["O", 0.8971, 0.9415, 0.6334], ["O", 0.5818, 0.8452, 0.7897], ["O", 0.2561, 0.8051, 0.2903], ["O", 0.3788, 0.1012, 0.4062], ["O", 0.2848, 0.3108, 0.7231], ["O", 0.3889, 0.2543, 0.792], ["Sc", 0.9537, 0.7632, 0.3948], ["O", 0.2497, 0.9769, 0.338], ["Sc", 0.4511, 0.2927, 0.4373], ["B", 0.2209, 0.4532, 0.8021], ["O", 0.3476, 0.1489, 0.7088], ["O", 0.7332, 0.881, 0.3191], ["H", 0.996, 0.6077, 0.3018], ["H", 0.8357, 0.1691, 0.2506], ["H", 0.0623, 0.5186, 0.2956], ["H", 0.6543, 0.7725, 0.2756], ["H", 0.5557, 0.9141, 0.7915], ["H", 0.9964, 0.0895, 0.8882], ["H", 0.9774, 0.9468, 0.8869], ["H", 0.5112, 0.302, 0.9159]]}, "definitions": "The barrier for holes is the channel's valence edge less the insulator's, and that for electrons is the insulator's conduction edge less the channel's. By our own rule, the glass's valence edge passes over one filled level for every 20 anions, which in oxides usually puts it 0.2 to 0.7 eV under the highest, and with nitrogen can put it further. Its conduction edge passes over up to as many empty levels that are spread over fewer than ten atoms.", "run_times": ["r²SCAN and HSE06 on the channel in our DFT code, 2 runs (3 to 12 atoms): 24 to 45 s each on 16 vCPUs (AMD EPYC, Intel Xeon).", "melt, quench and vibrations of the glass with PET-MAD, 6 runs (120 atoms): 2,357 to 3,299 s each on 4 vCPUs (AMD EPYC).", "r²SCAN relaxation of the glass in our DFT code, 6 runs (120 atoms): 150 to 556 s each on 16 vCPUs (AMD EPYC).", "levels of the glass in our DFT code, once with HSE06 and twice with dielectric-dependent PBE0, 6 runs (120 atoms): 279 to 596 s each on 16 vCPUs (AMD EPYC, Intel Xeon).", "melt and quench of the film with PET-MAD, 16 runs (157 atoms): 1,929 to 2,889 s each on 4 vCPUs (AMD EPYC).", "relaxation of the sheet on the film with PET-MAD and D3, 16 runs (193 atoms): 492 to 846 s each on 4 vCPUs (AMD EPYC).", "r²SCAN+rVV10 relaxation of the stack in our DFT code, 16 runs (193 atoms): 77 to 153 s each on 16 vCPUs (AMD EPYC, Intel Xeon)."]}